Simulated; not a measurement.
{"film": "amorphous ZrSiO₄", "guest": "Ru", "method": "Plane-wave PAW DFT in our DFT code, at Γ, in fixed periodic cells with one added atom of the guest. Many starts were proposed by a learned potential, and r²SCAN found every structure here, with a cutoff of 330 eV, coarse grids and a held total spin. Energies are single points at those structures, with a free spin and the program's search for lower electronic states, in r²SCAN, r²SCAN+rVV10 and PBEsol at 570 eV, and in HSE06 and DD-PBE0 at 510 eV. (The cutoffs are smooth, and the program's warnings quote their upper ends, 10% higher.) Another method may prefer another site, spin or path than r²SCAN's. DD-PBE0 is PBE0 with 1/ε∞ of exact exchange, here 0.3. A full shell with a wide gap was tested for a magnetic state only in r²SCAN. There is no spin–orbit coupling, and no thermal or zero-point term. A cell's highest filled and lowest empty Kohn–Sham levels are given where they lie at the guest, shifted for its images, which can put them outside the gap.", "cells": "The film is modelled by 6 periodic cells, with no surface, which were chosen from 8 for a low energy, a wide gap and few dangling bonds. First the learned potential PET-MAD-S 1.6 quenched them from the melt at a median rate of about 70 K/ps, with springs to keep hot anions from pairing. r²SCAN, in an earlier build of our DFT code, then aged each by keeping whichever of over 100 local disturbances lowered it, and r²SCAN+rVV10 relaxed it to zero stress. This record uses 2 of them.", "check_against_measurements": "We found no measured energy of solution or charge level to check these against. Ten ions' bonds in silica, two silicate glasses and As₂Se₃ were a mean of 3.7% from those in X-ray absorption, and mostly too long, which missed our mark of 3%. The measured ions have compensating charges nearby, which these lack, and six are in a glass of another composition.", "known_errors": "Cells scatter by a median 0.14 eV, and in 10 trials another seed's first search moved the stablest energy by a mean of 0.15 eV (each about 6% of a typical one), and at worst by 0.65 eV. In cells four times as large, 9 energies at charge +1 moved by a mean of 0.02 eV (about 1%), 16 at +2 by 0.10 eV (2%), and 10 at higher charges by 0.25 eV (5%), and at worst by 0.53 eV. About a tenth of charged sites have a potential that is centred away from the guest, and can be further off. VASP's r²SCAN, at the same structures, differed from 21 energies of solution by a mean of 0.04 eV (1.5%). A search twice as hard found a site over 0.1 eV lower for 16 of 81 charges, and ended that much higher for 3. Real films have rarer and deeper sites, and other defects, than a few small cells do, and their density may differ.", "film_alone": {"atoms_in_a_cell": {"O": 72, "Si": 18, "Zr": 18}, "density_g_per_cm3": 3.84, "r²SCAN_permittivity_at_Γ_as_a_median_of_three_cells": {"static": 10.43, "optical": 3.29}, "gap_at_Γ_eV": {"r²SCAN": 4.34, "r²SCAN+rVV10": 4.32, "PBEsol": 3.81, "HSE06": 5.51, "DD-PBE0": 6.78}}, "definitions": "An energy of solution is that of moving one atom from its own crystal (hcp Ru, relaxed in each semilocal method on a dense mesh), or from the vacuum, to the lowest site found in a cell. Any electrons go to or from the middle of that method's gap. A real contact sets another Fermi level, and each eV higher adds the charge × 1 eV, so a negative energy needn't mean that the metal dissolves. A charge is the whole cell's, and needn't be the guest's oxidation state. Its images are corrected by Kumagai and Oba's scheme. Charges from −1 to +4 were tried. A learned potential relaxed over 100 starts in a cell, in its voids and its bonds, and at each charge r²SCAN relaxed the lowest few and some others. In cell 1 r²SCAN also started from low sites found there for Ta, Al and Ir. In cell 2 r²SCAN also started from low sites found there for Au and Zn. The guest replaces no atom, so a slow reaction with the film could end lower. A charge has values only if r²SCAN leaves no loose electron, hole or spin in the film in at least half of the cells, though the film's own bonds may take up or give a pair of electrons. A level under 0 or over the gap lies in a band. Two of the film's atoms count as bonded up to 0.33 Å over their covalent radii's sum, unless both are Si, Ge, B or P and they share two or more N, O or C neighbours. A bond is listed as broken or made only if their distance also changes by over 0.5 Å, and a metal's contacts with metals, Si or Ge aren't listed.", "stablest_charge_at_mid-gap": {"r²SCAN": "+1", "r²SCAN+rVV10": "+1", "PBEsol": "+1", "HSE06": "+2", "DD-PBE0": "+2"}, "its_mean_energy_of_solution_eV": {"from_its_crystal": {"r²SCAN": 2.54, "r²SCAN+rVV10": 2.47, "PBEsol": 2.95}, "from_the_free_atom": {"r²SCAN": -3.73, "r²SCAN+rVV10": -4.2, "PBEsol": -4.82, "HSE06": -3.48, "DD-PBE0": -3.61}}, "references'_moments_μB": {"the_free_atom": 4.0}, "mean_charge_levels_over_the_valence_edge_eV": {"r²SCAN": {"+4/+3": 0.64, "+3/+2": 1.76, "+2/+1": 2.05, "+1/0": 2.79, "0/−1": 3.35}, "r²SCAN+rVV10": {"+4/+3": 0.64, "+3/+2": 1.77, "+2/+1": 2.02, "+1/0": 2.79, "0/−1": 3.36}, "PBEsol": {"+4/+3": 0.76, "+3/+1": 1.44, "+1/0": 2.22, "0/−1": 3.18}, "HSE06": {"+4/+3": 1.3, "+3/+2": 2.28, "+2/+1": 3.03, "+1/0": 3.63, "0/−1": 4.22}, "DD-PBE0": {"+4/+3": 1.91, "+3/+2": 2.88, "+2/+1": 3.83, "+1/0": 4.4, "0/−1": 4.93}}, "methods_agree_on": {"the_stablest_charge": false, "the_sign_from_its_crystal": true, "the_sign_from_the_free_atom": true}, "by_charge": {"−1": {"mean_from_its_crystal_eV": {"r²SCAN": 4.35, "r²SCAN+rVV10": 4.29, "PBEsol": 4.53}, "mean_from_the_free_atom_eV": {"r²SCAN": -1.93, "r²SCAN+rVV10": -2.38, "PBEsol": -3.24, "HSE06": -0.88, "DD-PBE0": -0.61}, "r²SCAN_lowest_sites": {"cell 1": {"from_its_crystal_eV": 4.04, "charge_correction_in_that_eV": 0.11, "film's_bonds_changed": {"broken": {"Zr–O": 1}, "made": {"Zr–O": 1}}, "neighbours_Å": "O 1.98, O 2.17, O 2.27, Zr 2.40, O 2.69", "guest's_Bader_charge_e": 0.05, "cell's_moment_μB": 1.0, "guest's_Hirshfeld_moment_μB": 0.86, "highest_filled_level": {"over_the_film's_valence_edge_eV": 2.93, "share_on_the_guest": 0.62}, "lowest_empty_level": {"over_the_film's_valence_edge_eV": 4.69, "share_on_the_guest": 0.43}, "atoms_within_3.6_Å_of_the_guest_xyz": "O 0.10 1.58 -1.19; O -0.11 -1.59 1.47; O 1.99 -0.13 1.10; Zr -1.77 -0.02 1.61; O -0.47 -1.82 -1.93; Zr -0.92 -2.63 -0.14; Zr 0.26 2.84 0.41; Zr 1.97 -2.12 1.40; O -2.73 -1.77 0.93; O -3.40 0.74 0.44; Si 3.19 0.88 1.28; O -2.69 1.12 -2.07"}, "cell 2": {"from_its_crystal_eV": 4.65, "charge_correction_in_that_eV": 0.15, "film's_bonds_changed": {"broken": {"Si–O": 1}, "made": {"Zr–O": 1}}, "neighbours_Å": "O 1.93, O 1.96, Si 2.29, Zr 2.67, O 2.67", "guest's_Bader_charge_e": -0.05, "cell's_moment_μB": 1.0, "guest's_Hirshfeld_moment_μB": 0.91, "highest_filled_level": {"over_the_film's_valence_edge_eV": 2.5, "share_on_the_guest": 0.67}, "lowest_empty_level": {"over_the_film's_valence_edge_eV": 3.96, "share_on_the_guest": 0.67}, "atoms_within_3.6_Å_of_the_guest_xyz": "O -0.41 0.38 1.84; O 0.58 -0.87 -1.66; Si -1.90 0.39 -1.22; Zr 1.22 1.21 -2.04; O 1.30 -2.23 0.68; Zr 2.40 -1.64 -0.91; O -2.00 -0.77 -2.37; O 0.26 2.87 1.48; O -1.94 1.85 -1.99; Si -1.65 0.36 2.90; O -3.39 0.28 -0.44; O 2.13 2.68 -0.67; Zr 0.79 1.77 3.02"}}}, "0": {"mean_from_its_crystal_eV": {"r²SCAN": 3.16, "r²SCAN+rVV10": 3.09, "PBEsol": 3.26}, "mean_from_the_free_atom_eV": {"r²SCAN": -3.11, "r²SCAN+rVV10": -3.58, "PBEsol": -4.51, "HSE06": -2.34, "DD-PBE0": -2.15}, "r²SCAN_lowest_sites": {"cell 1": {"from_its_crystal_eV": 3.13, "film's_bonds_changed": {"broken": {"Zr–O": 1}, "made": {"Zr–O": 2}}, "neighbours_Å": "O 1.96, O 2.06, O 2.12, Zr 2.55, O 2.69", "guest's_Bader_charge_e": 0.34, "cell's_moment_μB": 0.0, "guest's_Hirshfeld_moment_μB": 0.01, "highest_filled_level": {"over_the_film's_valence_edge_eV": 2.05, "share_on_the_guest": 0.67}, "lowest_empty_level": {"over_the_film's_valence_edge_eV": 3.59, "share_on_the_guest": 0.62}, "atoms_within_3.6_Å_of_the_guest_xyz": "O 0.04 1.59 -1.14; O 1.69 -0.03 1.18; O -0.25 -1.59 1.38; Zr -1.90 -0.13 1.69; O -0.64 -1.70 -1.99; Zr -1.02 -2.63 -0.26; Zr 0.22 2.92 0.39; Zr 1.84 -2.11 1.34; O -2.83 -1.74 0.56; Si 2.99 0.90 1.29; O -3.46 0.74 0.48; O 2.42 2.42 1.05"}, "cell 2": {"from_its_crystal_eV": 3.2, "film's_bonds_changed": "none", "neighbours_Å": "O 2.07, O 2.10, O 2.10, O 2.20, Zr 2.43", "guest's_Bader_charge_e": 0.4, "cell's_moment_μB": 0, "highest_filled_level": {"over_the_film's_valence_edge_eV": 2.39, "share_on_the_guest": 0.76}, "atoms_within_3.6_Å_of_the_guest_xyz": "O -0.31 1.54 1.34; O 0.04 -1.58 -1.38; O -1.81 -0.95 0.47; O 1.62 1.39 -0.51; Zr 0.93 0.21 -2.24; Si -2.70 -0.76 -0.96; Si -1.56 2.54 0.96; O -2.53 0.63 -1.76; Si 2.53 1.73 0.81; Zr 0.41 0.67 3.09; Zr 1.76 -2.57 -0.70; O 2.35 0.81 2.09; Si -2.27 -1.03 2.10; O -1.36 -0.10 3.01; O 3.03 -1.50 0.42; O -1.09 3.23 -0.44; O 2.44 -1.07 -2.29; O -2.98 1.82 0.74; O 0.74 -3.44 0.75"}}}, "+1": {"mean_from_its_crystal_eV": {"r²SCAN": 2.54, "r²SCAN+rVV10": 2.47, "PBEsol": 2.95}, "mean_from_the_free_atom_eV": {"r²SCAN": -3.73, "r²SCAN+rVV10": -4.2, "PBEsol": -4.82, "HSE06": -3.21, "DD-PBE0": -3.16}, "r²SCAN_lowest_sites": {"cell 1": {"from_its_crystal_eV": 2.3, "charge_correction_in_that_eV": 0.07, "film's_bonds_changed": {"broken": {"Zr–O": 3}, "made": {"Zr–O": 1}}, "neighbours_Å": "O 2.02, O 2.05, O 2.08, O 2.12, Zr 2.62, O 2.66", "guest's_Bader_charge_e": 0.73, "cell's_moment_μB": 1.0, "guest's_Hirshfeld_moment_μB": 0.87, "highest_filled_level": {"over_the_film's_valence_edge_eV": 1.85, "share_on_the_guest": 0.7}, "lowest_empty_level": {"over_the_film's_valence_edge_eV": 3.27, "share_on_the_guest": 0.7}, "atoms_within_3.6_Å_of_the_guest_xyz": "O 1.26 -1.33 -0.86; O 1.11 1.28 1.15; O -1.51 0.91 1.09; O -1.47 -0.75 -1.33; Zr 0.92 -2.25 0.98; O -1.32 1.96 -1.23; Zr -0.08 0.32 2.72; Si -2.40 1.61 -0.06; Zr -0.84 0.55 -2.95; O 0.93 1.83 -2.41; O 1.44 -1.22 2.65; O -1.53 -0.98 2.95; Si -2.64 -1.90 -1.22"}, "cell 2": {"from_its_crystal_eV": 2.77, "charge_correction_in_that_eV": 0.14, "film's_bonds_changed": "none", "neighbours_Å": "O 2.06, O 2.09, O 2.11, O 2.15, Zr 2.54", "guest's_Bader_charge_e": 0.78, "cell's_moment_μB": 1.0, "guest's_Hirshfeld_moment_μB": 0.91, "highest_filled_level": {"over_the_film's_valence_edge_eV": 1.29, "share_on_the_guest": 0.79}, "lowest_empty_level": {"over_the_film's_valence_edge_eV": 2.68, "share_on_the_guest": 0.75}, "atoms_within_3.6_Å_of_the_guest_xyz": "O -0.29 1.50 1.38; O -1.78 -1.00 0.47; O 0.15 -1.58 -1.39; O 1.61 1.31 -0.54; Zr 1.03 0.11 -2.31; Si -2.67 -0.85 -0.97; O -2.40 0.56 -1.72; Si -1.55 2.51 0.99; Si 2.54 1.67 0.78; O 2.31 0.71 2.03; Zr 0.41 0.60 3.13; Si -2.26 -1.08 2.10; O -1.37 -0.13 3.01; O -1.05 3.15 -0.43; O 2.95 -1.56 0.36; Zr 1.84 -2.76 -0.76; O -2.96 1.78 0.76; O 1.21 -1.19 3.17"}}}, "+2": {"mean_from_its_crystal_eV": {"r²SCAN": 2.66, "r²SCAN+rVV10": 2.61, "PBEsol": 3.55}, "mean_from_the_free_atom_eV": {"r²SCAN": -3.61, "r²SCAN+rVV10": -4.06, "PBEsol": -4.22, "HSE06": -3.48, "DD-PBE0": -3.61}, "r²SCAN_lowest_sites": {"cell 1": {"charge_correction_in_that_eV": 0.49, "film's_bonds_changed": {"broken": {"Zr–O": 1}, "made": {"Zr–O": 3}}, "neighbours_Å": "O 1.97, O 2.09, O 2.16, O 2.17, O 2.38", "guest's_Bader_charge_e": 1.17, "cell's_moment_μB": 2.0, "guest's_Hirshfeld_moment_μB": 1.72, "highest_filled_level": {"over_the_film's_valence_edge_eV": 1.49, "share_on_the_guest": 0.75}, "lowest_empty_level": {"over_the_film's_valence_edge_eV": 2.8, "share_on_the_guest": 0.77}, "atoms_within_3.6_Å_of_the_guest_xyz": "O 0.80 1.03 1.47; O 1.79 0.51 -0.94; O -0.27 -0.61 -2.06; O -1.95 -0.25 0.93; O -0.02 -2.24 0.80; Si 1.25 -0.06 -2.39; Zr -1.10 1.52 2.31; O -1.23 2.87 0.59; Zr 2.70 1.56 0.89; Si -3.30 -0.51 -0.05; Zr -1.57 -2.13 2.21; Si 0.78 -3.36 -0.04; O -2.85 -1.58 -1.21; O 2.14 -2.70 -0.57"}, "cell 2": {"from_its_crystal_eV": 2.86, "charge_correction_in_that_eV": 0.62, "film's_bonds_changed": {"made": {"Zr–O": 1}}, "neighbours_Å": "O 1.94, O 2.25, O 2.25, O 2.56", "guest's_Bader_charge_e": 1.29, "cell's_moment_μB": 4.0, "guest's_Hirshfeld_moment_μB": 3.32, "highest_filled_level": {"over_the_film's_valence_edge_eV": 0.67, "share_on_the_guest": 0.88}, "lowest_empty_level": {"over_the_film's_valence_edge_eV": 2.35, "share_on_the_guest": 0.77}, "atoms_within_3.6_Å_of_the_guest_xyz": "O -0.34 0.90 1.68; O 1.35 0.20 -1.79; O -0.95 -0.90 -1.83; O 1.00 2.34 -0.29; Si 0.05 0.07 -2.72; O 2.53 0.53 1.02; O -2.17 -1.14 2.16; Zr 2.80 1.45 -0.91; Zr 1.21 1.12 3.00; O -0.70 1.37 -3.25"}}}, "+3": {"mean_from_its_crystal_eV": {"r²SCAN": 3.06, "r²SCAN+rVV10": 3.01, "PBEsol": 3.88}, "mean_from_the_free_atom_eV": {"r²SCAN": -3.21, "r²SCAN+rVV10": -3.67, "PBEsol": -3.89, "HSE06": -3.01, "DD-PBE0": -3.09}, "r²SCAN_lowest_sites": {"cell 1": {"from_its_crystal_eV": 2.52, "charge_correction_in_that_eV": 1.02, "film's_bonds_changed": {"broken": {"Zr–O": 12}, "made": {"Zr–O": 10, "Si–O": 1}}, "neighbours_Å": "O 1.91, O 1.94, O 2.13, O 2.17, O 2.41, O 2.57", "guest's_Bader_charge_e": 1.63, "cell's_moment_μB": 3.0, "guest's_Hirshfeld_moment_μB": 2.34, "highest_filled_level": {"over_the_film's_valence_edge_eV": 0.98, "share_on_the_guest": 0.66}, "lowest_empty_level": {"over_the_film's_valence_edge_eV": 2.19, "share_on_the_guest": 0.7}, "atoms_within_3.6_Å_of_the_guest_xyz": "O 0.57 -1.08 -1.47; O 0.15 1.73 -0.85; O -1.07 1.08 1.50; O 0.33 -1.63 1.39; O -1.77 -1.61 0.24; O 2.04 0.04 1.57; Zr -1.78 2.50 -0.03; Si -1.05 -2.53 1.42; Si 1.39 -1.03 2.59; Si -0.69 1.11 3.09; Si 0.40 -2.45 -2.29; O 0.15 -0.27 3.54"}, "cell 2": {"from_its_crystal_eV": 3.61, "charge_correction_in_that_eV": 1.3, "film's_bonds_changed": "none", "neighbours_Å": "O 1.93, O 2.02, O 2.13, O 2.18", "guest's_Bader_charge_e": 1.59, "cell's_moment_μB": 3.0, "guest's_Hirshfeld_moment_μB": 2.39, "highest_filled_level": {"over_the_film's_valence_edge_eV": -0.26, "share_on_the_guest": 0.81}, "lowest_empty_level": {"over_the_film's_valence_edge_eV": 1.39, "share_on_the_guest": 0.7}, "atoms_within_3.6_Å_of_the_guest_xyz": "O 1.25 -0.17 1.46; O -1.46 0.58 -1.27; O -0.79 1.32 1.47; O 0.68 -1.46 -1.47; O -0.29 2.93 -0.53; Si -0.19 2.81 1.06; Si 1.90 -0.73 -2.31; O -0.57 -2.05 2.32; Zr -0.16 -0.29 3.14; O 2.78 1.62 -0.18; O 1.27 0.55 -3.02; Zr -2.73 -0.70 -2.18"}}}, "+4": {"mean_from_its_crystal_eV": {"r²SCAN": 4.59, "r²SCAN+rVV10": 4.53, "PBEsol": 5.02}, "mean_from_the_free_atom_eV": {"r²SCAN": -1.68, "r²SCAN+rVV10": -2.14, "PBEsol": -2.75, "HSE06": -1.55, "DD-PBE0": -1.61}, "r²SCAN_lowest_sites": {"cell 1": {"from_its_crystal_eV": 3.61, "charge_correction_in_that_eV": 1.93, "film's_bonds_changed": {"broken": {"Zr–O": 12}, "made": {"Zr–O": 10, "Si–O": 1}}, "neighbours_Å": "O 1.85, O 1.89, O 2.10, O 2.13, O 2.30, O 2.45", "guest's_Bader_charge_e": 1.94, "cell's_moment_μB": 4.0, "guest's_Hirshfeld_moment_μB": 2.81, "highest_filled_level": {"over_the_film's_valence_edge_eV": -0.41, "share_on_the_guest": 0.44}, "lowest_empty_level": {"over_the_film's_valence_edge_eV": 1.01, "share_on_the_guest": 0.67}, "atoms_within_3.6_Å_of_the_guest_xyz": "O 0.00 1.62 -0.89; O 0.57 -1.06 -1.46; O 0.17 -1.62 1.33; O -1.20 1.08 1.39; O 1.80 0.07 1.42; O -1.89 -1.56 0.14; Si 1.23 -0.99 2.54; Si -1.23 -2.51 1.33; Zr -1.99 2.62 -0.04; Si -0.84 1.13 3.00; Si 0.28 -2.39 -2.36; O -0.03 -0.25 3.47; O 2.15 2.81 0.45"}, "cell 2": {"from_its_crystal_eV": 5.58, "charge_correction_in_that_eV": 2.28, "film's_bonds_changed": {"broken": {"Zr–O": 2}, "made": {"Zr–O": 1}}, "neighbours_Å": "O 1.86, O 2.04, O 2.04, O 2.05, O 2.08, O 2.09", "guest's_Bader_charge_e": 1.78, "cell's_moment_μB": 2.0, "guest's_Hirshfeld_moment_μB": 1.38, "highest_filled_level": {"over_the_film's_valence_edge_eV": -0.68, "share_on_the_guest": 0.62}, "lowest_empty_level": {"over_the_film's_valence_edge_eV": 0.58, "share_on_the_guest": 0.63}, "atoms_within_3.6_Å_of_the_guest_xyz": "O -0.73 -0.11 -1.70; O 1.75 0.76 -0.72; O 0.21 -0.12 2.03; O -1.22 1.61 0.33; O 0.88 -1.86 -0.29; O -1.82 -0.76 0.67; Si -1.13 -1.13 2.12; Zr 2.11 -0.99 -1.77; Si -0.31 2.92 0.18; Zr -2.81 0.25 -0.89; Si -0.09 -3.11 0.39; O 0.19 2.84 -1.37; O -0.61 -2.63 1.88; O 0.89 2.89 1.29; Zr -0.39 1.53 -3.10; O 1.38 0.01 -3.30; Zr 1.18 1.56 3.02"}}}}, "doubts": ["Some of these results are doubtful; see the notes after them."], "notes_on_the_results": {"doubts": ["At charge +2, the cells' sites rank quite differently in PBEsol than in r²SCAN, so the mean there is probably too high, and its levels unsure.", "At charge +4, the cells' sites rank quite differently in PBEsol than in r²SCAN, so the mean there is probably too high, and its levels unsure."]}, "run_times": ["the guest's starting places, by geometry alone, 2 runs: 6 s each on 4 vCPUs (AMD EPYC).", "relaxations with a learned potential, and not DFT, 24 runs (109 atoms): 4 to 19 s each on one shared H100.", "relaxations at each charge, in r²SCAN at the searches' cutoff, in our DFT code, 2 runs (109 atoms): 7,637 to 9,330 s each on 16 vCPUs (Intel Xeon, Intel Xeon 6975P-C).", "relaxations at each charge, in r²SCAN at the searches' cutoff, in our DFT code, 12 runs (109 atoms): 579 to 3,176 s each on 4 vCPUs (AMD EPYC, Intel Xeon).", "relaxations of the film with the guest taken out, in r²SCAN at the searches' cutoff, in our DFT code, 5 runs (108 atoms): 120 to 1,597 s each on 4 vCPUs (AMD EPYC, AMD EPYC 9755).", "single points in r²SCAN, then r²SCAN+rVV10, then PBEsol, with the search for lower states, in our DFT code, 14 runs (108 to 109 atoms): 109 to 1,740 s each on 8 vCPUs (AMD EPYC, AMD EPYC 9755, Intel Xeon).", "single points in HSE06, then DD-PBE0, with the search for lower states, in our DFT code, 2 runs (108 atoms): 16 to 18 s each on one H200.", "single points in r²SCAN, with the search for lower states, in our DFT code, 3 runs (108 atoms): 88 to 277 s each on 8 vCPUs (AMD EPYC 9755).", "single points in HSE06, then DD-PBE0, with the search for lower states, in our DFT code, 12 runs (109 atoms): 35 to 98 s each on one H100.", "the free atom in r²SCAN, in our DFT code (1 atoms): 29 s on 8 vCPUs (AMD EPYC).", "the free atom in r²SCAN+rVV10, in our DFT code (1 atoms): 34 s on 8 vCPUs (AMD EPYC).", "the free atom in PBEsol, in our DFT code (1 atoms): 9 s on 8 vCPUs (AMD EPYC).", "the free atom in HSE06, in our DFT code (1 atoms): 70 s on 8 vCPUs (AMD EPYC).", "the free atom in DD-PBE0, in our DFT code (1 atoms): 97 s on 8 vCPUs (AMD EPYC).", "the guest's own crystal, relaxed in r²SCAN, in our DFT code (2 atoms): 16 s on 8 vCPUs (AMD EPYC).", "the guest's own crystal, relaxed in r²SCAN+rVV10, in our DFT code (2 atoms): 17 s on 8 vCPUs (AMD EPYC).", "the guest's own crystal, relaxed in PBEsol, in our DFT code (2 atoms): 9 s on 8 vCPUs (AMD EPYC)."]}